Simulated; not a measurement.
{"formula": "Ag8ZnAl2", "space_group": "C2/m", "property": "optical response and colour of a metal", "method": {"name": "r²SCAN", "program": "dft", "known_error": "In our tests on 21 metals, its reflectance near 633 nm missed the measured one by 4 percentage points in the median, but by 19 to 28 in copper, TiN and AuAl₂, and in an earlier test by 38 in VN."}, "notes": ["The spectrum is that of independent particles, without local fields or spin–orbit coupling. The free electrons' damping isn't calculated, but taken as 0.1 eV. The transitions between bands are smeared by 0.1 eV, and their lifetimes, which would smooth peaks and dips, are left out.", "A reflectance is a flat surface's at normal incidence, and the colour is that of its mirror reflection in daylight. They and ε are means over polarisations. The film is free-standing and has that mean ε, and the sunlight is AM1.5G. The sphere is far smaller than the wavelength, and a value for a range is a mean over photon energy.", "r²SCAN puts the filled d bands of Ag too high, so any transitions from them begin too low, in a true metal by some tenths of an eV.", "The lowest plasmon is taken as the first energy at which ε₁ rises through zero with an ε₂ under 2, or under 5 if that zero is sharp."], "values": {"unscreened_plasma_energy_of_free_electrons_eV": 7.14, "least_unscreened_plasma_energy_over_polarisations_eV": 6.69, "polarisation_of_plasmon_and_onset": "none, as they are those of the mean ε", "lowest_plasmon_eV": null, "interband_onset_eV": null, "reflectance_percent": {"450 nm": 63, "550 nm": 68, "633 nm": 78, "650 nm": 80}, "permittivity_at_633_nm": {"ε1": -14, "ε2": 8.6}, "interband_ε2": {"0.5 eV": 93, "0.75 eV": 49, "1 eV": 35, "1.25 eV": 17, "1.5 eV": 9.3, "2 eV": 8.1, "3 eV": 7.8, "5 eV": 3.6}, "plasmonic_quality_−ε1/ε2_at_633_nm": 1.7, "colour_CIELAB": {"L*": 87, "a*": 4, "b*": 5, "C*": 7}, "sunlight_absorbed_by_an_opaque_piece_percent": 20, "daylight_through_a_10_nm_film_percent": 35, "width_of_hyperbolic_range_eV": 0.0, "absorption_of_a_small_sphere_in_water_um2_per_um3": {"400 to 700 nm": 21, "700 to 1350 nm": 1.7}, "mean_interband_ε2_from_800_to_2500_nm": 35}, "structure": {"cell": {"a": 14.247, "b": 4.169, "c": 6.416, "beta": 107.35}, "sites": [["Ag", "4i", 0.0966, 0, 0.4539], ["Ag", "4i", 0.1795, 0, 0.921], ["Ag", "4i", 0.3582, 0, 0.8023], ["Ag", "4i", 0.4538, 0, 0.2687], ["Zn", "2a", 0, 0, 0], ["Al", "4i", 0.2771, 0, 0.3578]], "relaxed_in": "r²SCAN", "starting_structure": "a calculated one from the Alexandria database"}, "ground_state": {"method": "r²SCAN", "program": "dft", "energy_above_hull_meV_per_atom": 29, "magnetic_order": "none"}, "notes_on_the_results": {"notes": ["The free electrons' plasma energy is 7.14 eV (7.4 along b, 7.3 at 38° from a and 6.7 at 21° from c). The mean ε₁ first rises through zero at 7.66 eV, but with an ε₂ of 2.4 that is too damped to count as a plasmon. With such a loss a zero counts only if its width is under a fifth of its energy, and this one's width is more than that energy. The mean ε has no plasmon up to 22 eV.", "The mean ε₂ of the transitions between bands is already over 1 at 0.3 eV, the lowest energy that is looked at, so no onset is given.", "The absorption of a small sphere of it in water has no strong, clear peak between 0.5 and 5 eV, but rises to 124 μm² per μm³ by 5 eV. The sphere's plasmon needs ε₁ near −3.5 and a small ε₂.", "From 7.18 eV to 7.88 eV, ε₁ is negative for one polarisation and positive for another. But to count as hyperbolic it has to be larger in size than ε₂ in both, and no such range is 0.05 eV wide. Within that stretch it comes nearest at 7.67 eV, where ε is −0.05 + 2.5i at 34° from c and 0.05 + 2.4i at 51° from a."]}, "run_times": {"this_property": ["r²SCAN single point with independent-particle optics (11 atoms, 360 k-points, 180-point k-mesh for the optics, 142 bands, k·p interpolation between the k-points): 51 s on 16 vCPUs (AMD EPYC)."]}}